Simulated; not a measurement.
{"formula": "TiNbAs2", "space_group": "P-3m1", "property": "magnetic moments under pressure", "method": {"name": "r²SCAN, from cells of slightly less and more volume with the shape and atoms relaxed, at 0 K", "program": "dft", "known_error": "In our tests of r²SCAN on three strongly magnetic metals, the net moment's fall with pressure was within 12% of the measured one in two of them, but three times too small in YFe₂, and in 29 crystals whose d ln m/d ln V was 1 or more, another meta-GGA found no magnetic order in half, and typically differed by a factor of two in the rest."}, "notes": ["The remaining notes are on the crystal's structure and ground state.", "r²SCAN can give a metal moments that are too large, or that the real one lacks, and can choose the wrong order."], "caution": "Some of these results are doubtful; see the notes after them.", "values": {"log_moment_slope_with_log_volume": null, "hydrostatic_bulk_modulus_GPa": 129}, "structure": {"cell": {"a": 3.546, "c": 6.526}, "sites": [["Ti", "1a", 0, 0, 0], ["Nb", "1b", 0, 0, 0.5], ["As", "2d", "1/3", "2/3", 0.2454]], "relaxed_in": "r²SCAN", "starting_structure": "a calculated one from the Alexandria database"}, "ground_state": {"method": "r²SCAN", "program": "dft", "energy_above_hull_meV_per_atom": 83, "magnetic_order": "antiferromagnetic", "kind_of_order_is_decided_in_this_method": false}, "notes_on_the_results": {"notes": ["With 2% less and more volume (steps of 0.02 in ln V), and the shape and atoms relaxed, in the same magnetic order, the pressure changes by +2.65 and −2.53 GPa, which is a bulk modulus of 129 GPa. Each 1% of volume changes a by 0.47% and c by 0.06%.", "The integral of the spin density's size, which is 0.26 μB per atom, changes by −4.50% when squeezed and by +1.38% when stretched. Those make no single slope, as where the spin state changes. The squeezed side alone gives a d ln m/d ln V of 2.25 and the stretched side 0.69, and neither counts as a result.", "The remaining notes are on the crystal's structure and ground state.", "The magnetic order is undecided, since the lowest states are too close to rank with confidence."]}, "run_times": {"this_property": ["r²SCAN relaxation in a fixed cell, 9 runs (16 atoms, 324 k-points, spin-polarised): from 66 s (1 step) to 3.1 min (2 steps) on 16 vCPUs (Intel Xeon), summing to 17 min."]}}